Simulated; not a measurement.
{"property": "hyperfine couplings of a paramagnetic defect, as ESR and ENDOR would see them", "host": "β-Si₃N₄", "formula": "Si3N4", "defect": "P on a site of Si next to an interstitial H", "symbol": "P_Si–H_i", "charge": 1, "spin_S": "1/2", "method": "Every coupling is calculated by DFT, and not measured, in the plane-wave PAW program VASP 6.6.1 (a patched build), with the tensors as in Szász, Hornos, Marsman and Gali (Phys. Rev. B 88, 075202). Each is under its method's name: the screened hybrid HSE06; DD-PBE0, an unscreened hybrid with a share of 1/ε∞ = 0.248 of exact exchange (with ε∞ from r²SCAN in our DFT code); the meta-GGA r²SCAN; or the GGA PBEsol. With less exact exchange a trapped carrier tends to spread further. The cell has 168 sites, on r²SCAN's lattice from our DFT code, with the Γ point alone, a cutoff of 400 eV and the PAW files H, N, P_GW and Si_GW. The starting structure and the spin came from an earlier search over sites, shapes and spins, in r²SCAN and HSE06 in our DFT code. HSE06 relaxed it at that spin, aiming at forces under 0.05 eV/Å. Each method was then made self-consistent at that one structure and spin, from HSE06's orbitals. The contact term includes VASP's perturbative term for the core's polarisation at N, which VASP finds with a GGA's potential in every method. It leaves out the frozen core's polarisation at P and Si. The calculation is scalar-relativistic, with no spin–orbit coupling, and so has no g shift and no orbital term. It has no vibrations either. Nuclear spins, moments and abundances are from EasySpin's table, after Stone (IAEA INDC(NDS)-0658 and 0650).", "lab_check": "For nuclei other than transition-metal guests' own, the method passed its check against 73 measured couplings of 45 centres: HSE06's median error in a coupling's size was 7%, with 65 within 30%. DD-PBE0's was 7%, r²SCAN's 10% and PBEsol's 19%. HSE06's median error in 16 measured quadrupole couplings' sizes was 8%, and 58 of 71 centres had the point group of their source's model. Signs weren't checked, and many of the measured values were read from abstracts or from others' tables. Another 8 measured centres have no finished calculation.", "known_error": "In tests in HSE06 on a few centres, the largest coupling of the atom with the most spin changed by up to 7% in a cell twice as large (5 centres, in SiC, AlN, Si₃N₄ and HfO₂), by up to 3% with a higher cutoff and finer grids (9 centres), and by under 1% when relaxed further (10). In the first two of those tests, weaker couplings changed by up to 11% and 6%. All of those were at the Γ point. For five more centres in smaller cells of InGaZnO₄, In₂O₃ and ZnO, three of them at a mean-value point, the higher cutoff and finer grids changed none by over 4%. In narrower gaps the spin reaches further, and the errors are larger: for Se⁺ in Si, in PBEsol, 512 sites on a mesh changed the nearest Si's coupling by about 20%, and a weaker one by over a factor of two. Each PAW file was tested on a few small radicals or free ions, against all-electron X2C in PySCF in the same functional, with the coupling's operator by our own code. Each isotope below has VASP's error in a for the worst test with s-like spin, and for the worst with pure p or d spin, whose a comes from polarisation alone, where there was such a test. Those errors are percentages of the all-electron HSE06 value, and a positive one lies on the side away from zero. With p or d spin, much of r²SCAN's and PBEsol's difference from HSE06 in a is this error in the core's treatment, so b and the atoms' spins compare the functionals more fairly. The field gradients weren't tested in that way. Quadrupole couplings of B, Zn, Ga, Ge and In may be somewhat off. Searching 61 defects again, with three times the random moves, found a lower state at 7 of their 183 stable charges (4%).", "definitions": "Couplings are for H = S·A·I, with the state's whole spin S, and include the sign of the isotope's magnetic moment. The isotropic part a is the contact term. The axial part b is half of the dipolar principal value of largest size, so an axial tensor has a + 2b along its axis and a − b across it. At g = 2, 28.0 MHz splits a line by 1 mT. Vzz is the electric field gradient's principal value of largest size, and η is |Vxx − Vyy|/|Vzz|. In the methods other than HSE06, b and Vzz are from the principal values whose axes lie nearest to HSE06's. An atom's spin is the net spin, in electrons, of all the space that is nearer to it than to any other atom, so a vacancy's is shared among its neighbours. The parts by angular momentum are those within its PAW sphere, which misses much of a diffuse orbital and can take in some of a neighbour's. Places are in Å from the defect's middle. They and the axes are in the Cartesian frame of the primitive cell below. A small v is a vacancy.", "notes": ["In the search this charge was never the lowest, at any Fermi level in the gap, so it would be seen only out of equilibrium, as after light or irradiation.", "A list of an atom's neighbours stops at twelve, so more can lie within its range of lengths."], "structure_in_HSE06": {"in_words": "One P lies on a 4-fold site of Si, with 4 N at 1.65 to 1.66 Å. One H lies between the sites, with 9 N at 2.41 to 2.85 Å and 3 Si at 2.66 to 2.70 Å. Those two atoms are 3.11 Å apart.", "atoms_as_element_x_y_z_spin": ["P -0.10 1.36 -0.75 0.00", "H 0.10 -1.36 0.75 0.82", "N 0.10 3.00 -0.76 0.00", "N -0.90 0.90 0.63 0.03", "N -0.88 0.87 -2.13 0.00", "N 1.42 0.68 -0.75 0.01", "N -1.29 -3.33 0.70 0.04", "N 2.51 -1.52 0.69 0.05"]}, "spin_on_all_atoms_by_element": {"HSE06": {"H": 0.82, "N": 0.18, "P": 0.0, "Si": 0.0}, "DD-PBE0": {"H": 0.81, "N": 0.18, "P": 0.0, "Si": 0.0}, "r²SCAN": {"H": 0.8, "N": 0.2, "P": 0.0, "Si": 0.0}, "PBEsol": {"H": 0.77, "N": 0.22, "P": 0.0, "Si": 0.01}}, "isotopes": {"¹H": {"I": "1/2", "γ/2π_MHz/T": 42.577, "natural_abundance_percent": 99.9885, "tests_on_radicals": {"with s-like spin": {"all_electron_a_in_HSE06_MHz": 1440, "VASP's_error_percent": {"HSE06": 0, "r²SCAN": 1, "PBEsol": 0}}}}, "³¹P": {"I": "1/2", "γ/2π_MHz/T": 17.251, "natural_abundance_percent": 100.0, "tests_on_radicals": {"with s-like spin": {"all_electron_a_in_HSE06_MHz": 1159, "VASP's_error_percent": {"HSE06": 2, "r²SCAN": -4, "PBEsol": 3}}, "with pure p spin": {"all_electron_a_in_HSE06_MHz": 131, "VASP's_error_percent": {"HSE06": 14, "r²SCAN": -21, "PBEsol": 31}}, "VASP's_error_in_b_in_HSE06_percent": -1}}, "¹⁴N": {"I": "1", "γ/2π_MHz/T": 3.078, "Q_barn": 0.02044, "natural_abundance_percent": 99.632, "tests_on_radicals": {"with s-like spin": {"all_electron_a_in_HSE06_MHz": 127, "VASP's_error_percent": {"HSE06": 2, "r²SCAN": 13, "PBEsol": 5}}, "with pure p spin": {"all_electron_a_in_HSE06_MHz": 26.2, "VASP's_error_percent": {"HSE06": 6, "r²SCAN": 67, "PBEsol": 22}}, "VASP's_error_in_b_in_HSE06_percent": 3}}, "²⁹Si": {"I": "1/2", "γ/2π_MHz/T": -8.465, "natural_abundance_percent": 4.6832, "tests_on_radicals": {"with s-like spin": {"all_electron_a_in_HSE06_MHz": -416, "VASP's_error_percent": {"HSE06": 1, "r²SCAN": -5, "PBEsol": 2}}, "with pure p spin": {"all_electron_a_in_HSE06_MHz": -145, "VASP's_error_percent": {"HSE06": 3, "r²SCAN": -15, "PBEsol": 8}}, "VASP's_error_in_b_in_HSE06_percent": -1}}}, "about_the_shells": "No symmetry was imposed on the runs. The approximate point group has those of the crystal's operations that keep the nearby atoms within 0.07 Å (0.2 Å in a flexible network, if its bonds match), and the main spins and their couplings within 15%, in HSE06 or on a mesh if one was run. Spins and tensors are averaged over it, since the supercell and its k-point often have less symmetry than the defect. Where they split like nuclei by more than that, the group found is too low. A shell is the nuclei of one element that lie about as far from the defect's middle and whose principal values match within about 5% of the largest, by symmetry or by chance. Its values are their mean, and its place, neighbours and axis are those of one of them. Only the defect's own atoms, those with the most spin and the most strongly coupled are given, and none that lies nearly as close to the defect's image in the next cell. The values are for one frozen structure, whose spin can be gathered on fewer atoms than ESR finds. A real centre that hops or tunnels between like distortions shows their average, and one on another of the host's sites may differ.", "approximate_point_group": "C1", "shells": [{"nucleus": "¹H", "count": 1, "role": "the defect's own and the one with the most spin in HSE06", "place_Å": "0.10 -1.36 0.75", "neighbours": "5 N at 2.41 to 2.75 Å and 3 Si at 2.66 to 2.70 Å", "spin_on_each_atom": {"HSE06": 0.816, "DD-PBE0": 0.815, "r²SCAN": 0.795, "PBEsol": 0.768}, "spin_in_its_sphere_in_HSE06": {"s": 0.368, "p": 0.001}, "isotropic_a_MHz": {"HSE06": 1378, "DD-PBE0": 1377, "r²SCAN": 1377, "PBEsol": 1255}, "axial_b_MHz": {"HSE06": 1.12, "DD-PBE0": 1.13, "r²SCAN": 1.13, "PBEsol": 0.95}, "principal_values_in_HSE06_MHz": [1380, 1378, 1376]}, {"nucleus": "³¹P", "count": 1, "role": "the defect's own", "place_Å": "-0.10 1.36 -0.75", "from_the_nearest_atom_with_the_most_spin_Å": 3.11, "neighbours": "4 N at 1.65 to 1.66 Å", "spin_on_each_atom": {"HSE06": 0.001, "DD-PBE0": 0.001, "r²SCAN": 0.002, "PBEsol": 0.003}, "spin_in_its_sphere_in_HSE06": {"p": 0.001, "d": 0.001}, "isotropic_a_MHz": {"HSE06": 1.85, "DD-PBE0": 1.84, "r²SCAN": 1.82, "PBEsol": 3.0}, "axial_b_MHz": {"HSE06": 1.56, "DD-PBE0": 1.56, "r²SCAN": 1.71, "PBEsol": 1.72}, "principal_values_in_HSE06_MHz": [4.97, 0.41, 0.19], "axis_of_b_in_HSE06": "-0.33 0.85 -0.41"}, {"nucleus": "¹⁴N", "count": 1, "place_Å": "2.51 -1.52 0.69", "from_the_nearest_atom_with_the_most_spin_Å": 2.41, "neighbours": "3 Si at 1.73 to 1.75 Å", "spin_on_each_atom": {"HSE06": 0.045, "DD-PBE0": 0.046, "r²SCAN": 0.051, "PBEsol": 0.053}, "spin_in_its_sphere_in_HSE06": {"s": 0.003, "p": 0.033}, "isotropic_a_MHz": {"HSE06": 5.63, "DD-PBE0": 5.61, "r²SCAN": 7.06, "PBEsol": 4.6}, "core's_part_of_a_in_HSE06_MHz": -2.59, "axial_b_MHz": {"HSE06": 2.84, "DD-PBE0": 2.85, "r²SCAN": 3.22, "PBEsol": 3.06}, "principal_values_in_HSE06_MHz": [11.3, 2.81, 2.79], "axis_of_b_in_HSE06": "1.00 -0.04 -0.01", "quadrupole_coupling_eQVzz/h_MHz": {"HSE06": -2.35, "DD-PBE0": -2.35, "r²SCAN": -2.28, "PBEsol": -2.13}, "η_in_HSE06": 0.05}, {"nucleus": "¹⁴N", "count": 1, "place_Å": "-1.29 -3.33 0.70", "from_the_nearest_atom_with_the_most_spin_Å": 2.41, "neighbours": "3 Si at 1.73 to 1.74 Å", "spin_on_each_atom": {"HSE06": 0.044, "DD-PBE0": 0.044, "r²SCAN": 0.05, "PBEsol": 0.051}, "spin_in_its_sphere_in_HSE06": {"s": 0.002, "p": 0.032}, "isotropic_a_MHz": {"HSE06": 5.08, "DD-PBE0": 5.06, "r²SCAN": 6.41, "PBEsol": 3.99}, "core's_part_of_a_in_HSE06_MHz": -2.53, "axial_b_MHz": {"HSE06": 2.78, "DD-PBE0": 2.8, "r²SCAN": 3.15, "PBEsol": 3.0}, "principal_values_in_HSE06_MHz": [10.7, 2.31, 2.29], "axis_of_b_in_HSE06": "0.54 0.84 0.00", "quadrupole_coupling_eQVzz/h_MHz": {"HSE06": -2.27, "DD-PBE0": -2.28, "r²SCAN": -2.21, "PBEsol": -2.06}, "η_in_HSE06": 0.07}, {"nucleus": "¹⁴N", "count": 1, "place_Å": "-0.90 0.90 0.63", "from_the_nearest_atom_with_the_most_spin_Å": 2.47, "neighbours": "1 P at 1.66 Å and 2 Si at 1.79 Å", "spin_on_each_atom": {"HSE06": 0.031, "DD-PBE0": 0.032, "r²SCAN": 0.034, "PBEsol": 0.036}, "spin_in_its_sphere_in_HSE06": {"s": 0.002, "p": 0.022}, "isotropic_a_MHz": {"HSE06": 4.05, "DD-PBE0": 4.03, "r²SCAN": 5.03, "PBEsol": 3.29}, "core's_part_of_a_in_HSE06_MHz": -1.77, "axial_b_MHz": {"HSE06": 2.04, "DD-PBE0": 2.05, "r²SCAN": 2.27, "PBEsol": 2.14}, "principal_values_in_HSE06_MHz": [8.13, 2.03, 2.0], "axis_of_b_in_HSE06": "-0.42 0.90 -0.05", "quadrupole_coupling_eQVzz/h_MHz": {"HSE06": -3.19, "DD-PBE0": -3.19, "r²SCAN": -3.14, "PBEsol": -2.95}, "η_in_HSE06": 0.63}, {"nucleus": "²⁹Si", "count": 1, "place_Å": "0.31 -4.01 0.70", "from_the_nearest_atom_with_the_most_spin_Å": 2.66, "neighbours": "4 N at 1.73 to 1.74 Å", "spin_on_each_atom": {"HSE06": -0.001, "DD-PBE0": -0.001, "r²SCAN": -0.002, "PBEsol": 0.0}, "spin_in_its_sphere_in_HSE06": {"p": -0.001, "d": -0.001}, "isotropic_a_MHz": {"HSE06": -2.73, "DD-PBE0": -2.76, "r²SCAN": -3.27, "PBEsol": -2.71}, "axial_b_MHz": {"HSE06": -0.5, "DD-PBE0": -0.5, "r²SCAN": -0.51, "PBEsol": -0.52}, "principal_values_in_HSE06_MHz": [-3.73, -2.31, -2.15], "axis_of_b_in_HSE06": "-0.27 0.96 0.03"}, {"nucleus": "²⁹Si", "count": 2, "place_Å": "2.31 0.20 0.72", "from_the_nearest_atom_with_the_most_spin_Å": 2.7, "neighbours": "4 N at 1.72 to 1.78 Å", "spin_on_each_atom": {"HSE06": -0.001, "DD-PBE0": -0.001, "r²SCAN": -0.001, "PBEsol": 0.0}, "isotropic_a_MHz": {"HSE06": -2.62, "DD-PBE0": -2.65, "r²SCAN": -3.22, "PBEsol": -2.56}, "axial_b_MHz": {"HSE06": -0.48, "DD-PBE0": -0.48, "r²SCAN": -0.49, "PBEsol": -0.49}, "principal_values_in_HSE06_MHz": [-3.58, -2.22, -2.04], "axis_of_b_in_HSE06": "0.70 0.71 -0.02"}, {"nucleus": "¹⁴N", "count": 1, "place_Å": "-2.26 -1.11 2.14", "from_the_nearest_atom_with_the_most_spin_Å": 2.75, "neighbours": "3 Si at 1.73 to 1.75 Å", "spin_on_each_atom": {"HSE06": 0.011, "DD-PBE0": 0.011, "r²SCAN": 0.013, "PBEsol": 0.013}, "spin_in_its_sphere_in_HSE06": {"p": 0.008}, "isotropic_a_MHz": {"HSE06": 0.77, "DD-PBE0": 0.76, "r²SCAN": 1.08, "PBEsol": 0.55}, "core's_part_of_a_in_HSE06_MHz": -0.63, "axial_b_MHz": {"HSE06": 0.83, "DD-PBE0": 0.83, "r²SCAN": 0.92, "PBEsol": 0.85}, "principal_values_in_HSE06_MHz": [2.42, -0.08, -0.04], "axis_of_b_in_HSE06": "0.96 0.02 -0.29", "quadrupole_coupling_eQVzz/h_MHz": {"HSE06": -2.37, "DD-PBE0": -2.38, "r²SCAN": -2.31, "PBEsol": -2.2}, "η_in_HSE06": 0.09}], "agreement_between_methods": {"about": "Each is against HSE06. The overlap is 1 − Σ|s − s′|/Σ(|s| + |s′|) over all atoms, and is 1 where their spins are the same. The counts and the mean are over the shells above that have a principal value of 5 MHz or more in HSE06, and the mean is of the changes' sizes, in the principal value whose axis lies nearest to that of HSE06's largest. DD-PBE0 has nearly HSE06's share of exact exchange in this host, so their agreement is little test.", "DD-PBE0": {"overlap_of_the_atoms'_spins": 1.0, "shells_with_the_same_sign_of_a": "4 of 4", "same_strongest_shell": true, "mean_change_in_the_largest_principal_value_percent": 0}, "r²SCAN": {"overlap_of_the_atoms'_spins": 0.98, "shells_with_the_same_sign_of_a": "4 of 4", "same_strongest_shell": true, "mean_change_in_the_largest_principal_value_percent": 14}, "PBEsol": {"overlap_of_the_atoms'_spins": 0.95, "shells_with_the_same_sign_of_a": "4 of 4", "same_strongest_shell": true, "mean_change_in_the_largest_principal_value_percent": 7}}, "host_crystal": {"space_group": "P6_3/m", "primitive_cell_Å": ["0.0000 0.0000 -2.9061", "3.8027 -6.5865 0.0000", "-7.6055 0.0000 0.0000"], "supercell_matrix": [[0, 2, 1], [0, 1, -1], [-4, -1, 0]], "nearest_image_Å": 13.2}, "run_times": ["a rough start in PBEsol or PBEsol+U, an HSE06 relaxation, and the couplings in HSE06 and then in the three other methods, in VASP (169 atoms): 4,117 s on 16 vCPUs (AMD EPYC)."]}